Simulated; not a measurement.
{"formula": "C6H14Mo2N2O8S4Zn", "space_group": "P2_1", "property": "Bader charges", "method": {"name": "r²SCAN+rVV10, with Bader's analysis of the density", "program": "our DFT code", "known_error": "In our tests on over 100 crystals, our DFT code's and VASP's mean charges of an element differed by 0.01 e in the median, and by about 0.3 e at most, in perchlorates, where our DFT code's match a calculation with all the electrons."}, "notes": ["Sites are numbered by element in the order of the structure's list, and are given only where an element's atoms differ by 0.05 e or more.", "A Bader charge is not an oxidation state: in a salt it's usually smaller, and in an alloy it also counts how the atoms share the space.", "Our own script averages the atoms' charges, and gives any maximum of the density on a bond between two like atoms of a non-metal or metalloid to those atoms.", "The remaining notes are on the crystal's structure and ground state.", "The gap in r²SCAN+rVV10 is typically 20 to 30% too narrow, by our tests."], "values": {"mean_charges_e": {"N": -1.15, "H": 0.35, "Zn": 1.17, "Mo": 1.99, "C": 0.65, "O": -1.16, "S": -0.6}, "charges_of_unlike_sites_e": {"H1": 0.12, "H2": 0.43, "H3": 0.45, "H4": 0.44, "H5": 0.09, "H6": 0.46, "H7": 0.07, "H8": 0.64, "H9": 0.66, "H10": 0.1, "H11": 0.09, "H12": 0.63, "H13": 0.1, "H14": 0.67, "C1": 0.33, "C2": 1.7, "C3": -0.09, "C4": 0.34, "C5": 1.73, "C6": -0.1, "O1": -0.85, "O2": -1.27, "O3": -0.85, "O4": -1.26, "O5": -1.27, "O6": -1.25, "O7": -1.26, "O8": -1.29, "S1": -0.73, "S2": -0.78, "S3": -0.46, "S4": -0.42}, "mean_basin_volumes_Å3": {"N": 11.6, "H": 3.9, "Zn": 11.2, "Mo": 11.5, "C": 6.9, "O": 16.0, "S": 27.3}}, "structure": {"cell": {"a": 8.618, "b": 10.259, "c": 9.826, "beta": 108.42}, "sites": [["N", "2a", 0.0172, 0.0015, 0.4853], ["N", "2a", 0.1753, 0.1599, 0.9953], ["H", "2a", 0.0536, 0.4534, 0.7378], ["H", "2a", 0.0796, 0.5645, 0.5354], ["H", "2a", 0.1168, 0.0576, 0.4901], ["H", "2a", 0.1002, 0.0822, 0.992], ["H", "2a", 0.136, 0.7604, 0.3052], ["H", "2a", 0.1632, 0.1853, 0.8916], ["H", "2a", 0.2389, 0.9083, 0.3682], ["H", "2a", 0.3372, 0.3313, 0.4799], ["H", "2a", 0.3439, 0.1351, 0.6538], ["H", "2a", 0.3774, 0.0305, 0.0257], ["H", "2a", 0.4152, 0.7116, 0.8959], ["H", "2a", 0.4296, 0.1261, 0.5328], ["H", "2a", 0.4429, 0.2395, 0.9313], ["H", "2a", 0.4774, 0.4202, 0.581], ["Zn", "2a", 0.4653, 0.8904, 0.6582], ["Mo", "2a", 0.0571, 0.8885, 0.6927], ["Mo", "2a", 0.1124, 0.3304, 0.1116], ["C", "2a", 0.0102, 0.4066, 0.6327], ["C", "2a", 0.1356, 0.3091, 0.6164], ["C", "2a", 0.1512, 0.8381, 0.384], ["C", "2a", 0.3466, 0.122, 0.0678], ["C", "2a", 0.3705, 0.1107, 0.2273], ["C", "2a", 0.4567, 0.2306, 0.045], ["O", "2a", 0, 0.3995, 0.9555], ["O", "2a", 0.135, 0.2925, 0.4867], ["O", "2a", 0.2192, 0.9809, 0.7826], ["O", "2a", 0.2265, 0.2484, 0.7198], ["O", "2a", 0.2855, 0.1907, 0.2737], ["O", "2a", 0.3899, 0.0748, 0.5977], ["O", "2a", 0.4547, 0.3493, 0.5085], ["O", "2a", 0.4738, 0.0341, 0.3021], ["S", "2a", 0.0799, 0.7015, 0.8297], ["S", "2a", 0.1633, 0.5019, 0.2749], ["S", "2a", 0.229, 0.7646, 0.5641], ["S", "2a", 0.3957, 0.3882, 0.1018]], "relaxed_in": "r²SCAN+rVV10", "starting_structure": "a measured one from the Crystallography Open Database"}, "ground_state": {"method": "r²SCAN+rVV10", "program": "our DFT code", "energy_above_hull_meV_per_atom": 136, "magnetic_order": "none"}, "notes_on_the_results": {"notes": ["The basins leave out 5% of the cell, where the density is under 0.001 electrons per bohr³."]}, "run_times": {"this_property": ["Our DFT code, r²SCAN+rVV10 single point with Bader charges (74 atoms, 48 k-points): 78 s on 16 vCPUs (AMD EPYC)."]}}